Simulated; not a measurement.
{"material": "amorphous Ga₀.₉Lu₀.₁O₁.₀₉N₀.₂₇ on GaN", "family": "amorphous insulators on GaN and silicon carbide", "design": {"channel": "GaN", "host": "Ga", "guest": "Lu", "share": 0.1, "nitrogen": 0.2}, "what": "one periodic stack of amorphous Ga₀.₉Lu₀.₁O₁.₀₉N₀.₂₇ and GaN(0001), with two interfaces", "formula": "Ga171Lu6H18N137O69", "method": "Quenched from the melt with the learned potential PET-MAD, and partly relaxed in r²SCAN with the channel's inner planes held. The barriers use this stack's line-up, HSE06 edges for the channel, and dielectric-dependent PBE0 edges for the vibrating glass. The channel is two mirrored halves, whose backs are capped with hydrogen and face each other across a gap.", "check_against_measurements": {"summary": "Barriers for holes were compared with 18 photoemission values from three groups, mostly of simple oxides on GaN. A change of insulator within one group's values was 0.63 eV off, against 1.03 eV for predicting no change, but among the metal oxides alone it was hardly better than predicting no change. Barriers for electrons failed the same check (1.6 eV off, no better than no change), and oxynitrides, the interface's own dipole and the other properties are unchecked.", "properties": {"barrier for holes": {"bar": "missed, with an error in a change of 0.63 eV, where 0.5 was allowed and predicting no change gives 1.03", "least_change_taken_as_resolved": "0.65 eV"}}, "failed": {"barrier for electrons": "an error in a change of 1.63 eV, against a bar of 0.50 and 1.60 for predicting no change"}}, "known_limit": "Against 12 measured cases on GaN and SiC, ten of this method's conduction edges were within about 0.8 eV, as often high as low. MgO's was about 3 eV too low, and that of an oxide of Al and Ti 1.5 eV too high. So a change in the barrier for electrons between insulators was no better than predicting none.", "caveats": ["By our own rule, a cell is partly crystallised if its cations' strongest Bragg peak is over half a perfect crystal's. Glassy ones have 0.15 to 0.4 of it, and some lie between.", "The hybrid's gaps of these glasses can miss those of real films by about 2 eV either way. Silica's is 9.9 eV against a measured 8.9 (Afanas'ev and Stesmans, 2000), and MgO's barriers on GaN are 2.3 eV for holes and 0.1 for electrons, against a measured 1.2 and 2.8 (Supardan and colleagues, 2019)."], "against_photoemission": "This very pair wasn't compared. In the check's Ga₂O₃ on GaN, the insulator's conduction edge over the channel's valence edge is 0.38 eV below one group's measured value, and the barrier for holes is within 0.1 eV of one group's measured value. Nitrogen moves the valence edge, and this design may miss by another amount.", "quench_ps": 14.1, "partly_crystallised": false, "strongest_bragg_peak_of_the_cations": 0.219, "barriers_ev": {"electrons": 0.849, "holes": -0.009}, "r2scan_gap_at_one_k_point_ev": 1.137, "largest_force_left_ev_angstrom": 0.077, "structure_from_learned_potential": {"lattice_angstrom": [[9.567, 5.524, 0.0], [-9.567, 5.524, 0.0], [0.0, 0.0, 48.107]], "sites_fractional": [["Ga", 0.9985, 0.5008, 0.58], ["Ga", 0.1706, 0.8352, 0.5839], ["Ga", 0.0005, 0.0021, 0.5818], ["Ga", 0.1686, 0.3364, 0.5794], ["Ga", 0.3362, 0.669, 0.5818], ["Ga", 0.3336, 0.169, 0.5834], ["Ga", 0.5027, 0.5004, 0.5827], ["Ga", 0.6685, 0.8303, 0.5842], ["Ga", 0.5007, 0.0019, 0.5826], ["Ga", 0.6652, 0.3348, 0.583], ["Ga", 0.8413, 0.6705, 0.585], ["Ga", 0.8322, 0.1631, 0.5824], ["N", 0.1693, 0.6699, 0.5691], ["N", 0.3337, 0.0026, 0.5701], ["N", 0.1669, 0.1672, 0.5694], ["N", 0.3386, 0.5039, 0.569], ["N", 0.5047, 0.8352, 0.5705], ["N", 0.499, 0.3332, 0.5695], ["N", 0.6716, 0.667, 0.5705], ["N", 0.8323, 0.9966, 0.5696], ["N", 0.6678, 0.1688, 0.5699], ["N", 0.8311, 0.5016, 0.5697], ["N", 0.0047, 0.8362, 0.5703], ["N", 0.9976, 0.3309, 0.569], ["Ga", 0.1674, 0.6679, 0.5287], ["Ga", 0.333, 0.0003, 0.5294], ["Ga", 0.167, 0.1661, 0.5287], ["Ga", 0.335, 0.5012, 0.5286], ["Ga", 0.5013, 0.8338, 0.5293], ["Ga", 0.4999, 0.3332, 0.5291], ["Ga", 0.6678, 0.667, 0.5297], ["Ga", 0.8328, 0.9991, 0.529], ["Ga", 0.6668, 0.1672, 0.5292], ["Ga", 0.8321, 0.5004, 0.5291], ["Ga", 0.0004, 0.833, 0.5294], ["Ga", 0.9989, 0.3325, 0.5284], ["N", 0.0, 0.5, 0.5159], ["N", 0.1667, 0.8333, 0.5159], ["N", 0.0, 0.0, 0.5159], ["N", 0.1667, 0.3333, 0.5159], ["N", 0.3333, 0.6667, 0.5159], ["N", 0.3333, 0.1667, 0.5159], ["N", 0.5, 0.5, 0.5159], ["N", 0.6667, 0.8333, 0.5159], ["N", 0.5, 0.0, 0.5159], ["N", 0.6667, 0.3333, 0.5159], ["N", 0.8333, 0.6667, 0.5159], ["N", 0.8333, 0.1667, 0.5159], ["Ga", 0.0, 0.5, 0.4753], ["Ga", 0.1667, 0.8333, 0.4753], ["Ga", 0.0, 0.0, 0.4753], ["Ga", 0.1667, 0.3333, 0.4753], ["Ga", 0.3333, 0.6667, 0.4753], ["Ga", 0.3333, 0.1667, 0.4753], ["Ga", 0.5, 0.5, 0.4753], ["Ga", 0.6667, 0.8333, 0.4753], ["Ga", 0.5, 0.0, 0.4753], ["Ga", 0.6667, 0.3333, 0.4753], ["Ga", 0.8333, 0.6667, 0.4753], ["Ga", 0.8333, 0.1667, 0.4753], ["N", 0.1667, 0.6667, 0.4619], ["N", 0.3333, 1.0, 0.4619], ["N", 0.1667, 0.1667, 0.4619], ["N", 0.3333, 0.5, 0.4619], ["N", 0.5, 0.8333, 0.4619], ["N", 0.5, 0.3333, 0.4619], ["N", 0.6667, 0.6667, 0.4619], ["N", 0.8333, 1.0, 0.4619], ["N", 0.6667, 0.1667, 0.4619], ["N", 0.8333, 0.5, 0.4619], ["N", 0.0, 0.8333, 0.4619], ["N", 1.0, 0.3333, 0.4619], ["Ga", 0.1667, 0.6667, 0.4213], ["Ga", 0.3333, 1.0, 0.4213], ["Ga", 0.1667, 0.1667, 0.4213], ["Ga", 0.3333, 0.5, 0.4213], ["Ga", 0.5, 0.8333, 0.4213], ["Ga", 0.5, 0.3333, 0.4213], ["Ga", 0.6667, 0.6667, 0.4213], ["Ga", 0.8333, 1.0, 0.4213], ["Ga", 0.6667, 0.1667, 0.4213], ["Ga", 0.8333, 0.5, 0.4213], ["Ga", 0.0, 0.8333, 0.4213], ["Ga", 1.0, 0.3333, 0.4213], ["N", 0.0, 0.5, 0.408], ["N", 0.1667, 0.8333, 0.408], ["N", 0.0, 0.0, 0.408], ["N", 0.1667, 0.3333, 0.408], ["N", 0.3333, 0.6667, 0.408], ["N", 0.3333, 0.1667, 0.408], ["N", 0.5, 0.5, 0.408], ["N", 0.6667, 0.8333, 0.408], ["N", 0.5, 0.0, 0.408], ["N", 0.6667, 0.3333, 0.408], ["N", 0.8333, 0.6667, 0.408], ["N", 0.8333, 0.1667, 0.408], ["Ga", 0.0, 0.5, 0.3673], ["Ga", 0.1667, 0.8333, 0.3673], ["Ga", 0.0, 0.0, 0.3673], ["Ga", 0.1667, 0.3333, 0.3673], ["Ga", 0.3333, 0.6667, 0.3673], ["Ga", 0.3333, 0.1667, 0.3673], ["Ga", 0.5, 0.5, 0.3673], ["Ga", 0.6667, 0.8333, 0.3673], ["Ga", 0.5, 0.0, 0.3673], ["Ga", 0.6667, 0.3333, 0.3673], ["Ga", 0.8333, 0.6667, 0.3673], ["Ga", 0.8333, 0.1667, 0.3673], ["N", 0.1667, 0.6667, 0.354], ["N", 0.3333, 1.0, 0.354], ["N", 0.1667, 0.1667, 0.354], ["N", 0.3333, 0.5, 0.354], ["N", 0.5, 0.8333, 0.354], ["N", 0.5, 0.3333, 0.354], ["N", 0.6667, 0.6667, 0.354], ["N", 0.8333, 1.0, 0.354], ["N", 0.6667, 0.1667, 0.354], ["N", 0.8333, 0.5, 0.354], ["N", 0.0, 0.8333, 0.354], ["N", 1.0, 0.3333, 0.354], ["H", 0.3333, 1.0, 0.3328], ["H", 0.1667, 0.1667, 0.3328], ["H", 0.3333, 0.5, 0.3328], ["H", 0.5, 0.8333, 0.3328], ["H", 0.6667, 0.6667, 0.3328], ["H", 0.6667, 0.1667, 0.3328], ["H", 0.8333, 0.5, 0.3328], ["H", 0.0, 0.8333, 0.3328], ["H", 1.0, 0.3333, 0.3328], ["Ga", 0.9998, 0.4979, 0.0017], ["Ga", 0.1685, 0.8315, 0.9992], ["Ga", 0.0034, 0.999, 0.9999], ["Ga", 0.1641, 0.3286, 0.9997], ["Ga", 0.3303, 0.6612, 0.9983], ["Ga", 0.3331, 0.1636, 0.0003], ["Ga", 0.5012, 0.4974, 0.0012], ["Ga", 0.6672, 0.8259, 0.0012], ["Ga", 0.5024, 0.9977, 0.0009], ["Ga", 0.6635, 0.3324, 0.0008], ["Ga", 0.8397, 0.6655, 0.0012], ["Ga", 0.8347, 0.1604, 0.0012], ["N", 0.1674, 0.6647, 0.0132], ["N", 0.3355, 0.9971, 0.0132], ["N", 0.1668, 0.1647, 0.0139], ["N", 0.3322, 0.4975, 0.0126], ["N", 0.5007, 0.827, 0.0125], ["N", 0.4981, 0.3302, 0.0139], ["N", 0.6703, 0.6637, 0.0132], ["N", 0.8321, 0.9923, 0.0135], ["N", 0.6677, 0.1652, 0.0134], ["N", 0.8322, 0.4973, 0.0141], ["N", 0.0042, 0.8333, 0.0138], ["N", 0.9993, 0.3305, 0.0137], ["Ga", 0.1672, 0.6671, 0.0538], ["Ga", 0.3332, 0.9995, 0.0539], ["Ga", 0.1667, 0.1666, 0.054], ["Ga", 0.3326, 0.4998, 0.0535], ["Ga", 0.4997, 0.832, 0.0538], ["Ga", 0.4996, 0.3325, 0.0543], ["Ga", 0.6674, 0.6664, 0.0543], ["Ga", 0.8337, 0.999, 0.0543], ["Ga", 0.6669, 0.1666, 0.054], ["Ga", 0.8331, 0.4996, 0.0544], ["Ga", 0.0012, 0.834, 0.0541], ["Ga", 0.0004, 0.3331, 0.0542], ["N", 0.0, 0.5, 0.0673], ["N", 0.1667, 0.8333, 0.0673], ["N", 0.0, 0.0, 0.0673], ["N", 0.1667, 0.3333, 0.0673], ["N", 0.3333, 0.6667, 0.0673], ["N", 0.3333, 0.1667, 0.0673], ["N", 0.5, 0.5, 0.0673], ["N", 0.6667, 0.8333, 0.0673], ["N", 0.5, 0.0, 0.0673], ["N", 0.6667, 0.3333, 0.0673], ["N", 0.8333, 0.6667, 0.0673], ["N", 0.8333, 0.1667, 0.0673], ["Ga", 0.0, 0.5, 0.108], ["Ga", 0.1667, 0.8333, 0.108], ["Ga", 0.0, 0.0, 0.108], ["Ga", 0.1667, 0.3333, 0.108], ["Ga", 0.3333, 0.6667, 0.108], ["Ga", 0.3333, 0.1667, 0.108], ["Ga", 0.5, 0.5, 0.108], ["Ga", 0.6667, 0.8333, 0.108], ["Ga", 0.5, 0.0, 0.108], ["Ga", 0.6667, 0.3333, 0.108], ["Ga", 0.8333, 0.6667, 0.108], ["Ga", 0.8333, 0.1667, 0.108], ["N", 0.1667, 0.6667, 0.1213], ["N", 0.3333, 1.0, 0.1213], ["N", 0.1667, 0.1667, 0.1213], ["N", 0.3333, 0.5, 0.1213], ["N", 0.5, 0.8333, 0.1213], ["N", 0.5, 0.3333, 0.1213], ["N", 0.6667, 0.6667, 0.1213], ["N", 0.8333, 1.0, 0.1213], ["N", 0.6667, 0.1667, 0.1213], ["N", 0.8333, 0.5, 0.1213], ["N", 0.0, 0.8333, 0.1213], ["N", 1.0, 0.3333, 0.1213], ["Ga", 0.1667, 0.6667, 0.162], ["Ga", 0.3333, 1.0, 0.162], ["Ga", 0.1667, 0.1667, 0.162], ["Ga", 0.3333, 0.5, 0.162], ["Ga", 0.5, 0.8333, 0.162], ["Ga", 0.5, 0.3333, 0.162], ["Ga", 0.6667, 0.6667, 0.162], ["Ga", 0.8333, 1.0, 0.162], ["Ga", 0.6667, 0.1667, 0.162], ["Ga", 0.8333, 0.5, 0.162], ["Ga", 0.0, 0.8333, 0.162], ["Ga", 1.0, 0.3333, 0.162], ["N", 0.0, 0.5, 0.1753], ["N", 0.1667, 0.8333, 0.1753], ["N", 0.0, 0.0, 0.1753], ["N", 0.1667, 0.3333, 0.1753], ["N", 0.3333, 0.6667, 0.1753], ["N", 0.3333, 0.1667, 0.1753], ["N", 0.5, 0.5, 0.1753], ["N", 0.6667, 0.8333, 0.1753], ["N", 0.5, 0.0, 0.1753], ["N", 0.6667, 0.3333, 0.1753], ["N", 0.8333, 0.6667, 0.1753], ["N", 0.8333, 0.1667, 0.1753], ["Ga", 0.0, 0.5, 0.2159], ["Ga", 0.1667, 0.8333, 0.2159], ["Ga", 0.0, 0.0, 0.2159], ["Ga", 0.1667, 0.3333, 0.2159], ["Ga", 0.3333, 0.6667, 0.2159], ["Ga", 0.3333, 0.1667, 0.2159], ["Ga", 0.5, 0.5, 0.2159], ["Ga", 0.6667, 0.8333, 0.2159], ["Ga", 0.5, 0.0, 0.2159], ["Ga", 0.6667, 0.3333, 0.2159], ["Ga", 0.8333, 0.6667, 0.2159], ["Ga", 0.8333, 0.1667, 0.2159], ["N", 0.1667, 0.6667, 0.2293], ["N", 0.3333, 1.0, 0.2293], ["N", 0.1667, 0.1667, 0.2293], ["N", 0.3333, 0.5, 0.2293], ["N", 0.5, 0.8333, 0.2293], ["N", 0.5, 0.3333, 0.2293], ["N", 0.6667, 0.6667, 0.2293], ["N", 0.8333, 1.0, 0.2293], ["N", 0.6667, 0.1667, 0.2293], ["N", 0.8333, 0.5, 0.2293], ["N", 0.0, 0.8333, 0.2293], ["N", 1.0, 0.3333, 0.2293], ["H", 0.3333, 1.0, 0.2505], ["H", 0.1667, 0.1667, 0.2505], ["H", 0.3333, 0.5, 0.2505], ["H", 0.5, 0.8333, 0.2505], ["H", 0.6667, 0.6667, 0.2505], ["H", 0.6667, 0.1667, 0.2505], ["H", 0.8333, 0.5, 0.2505], ["H", 0.0, 0.8333, 0.2505], ["H", 1.0, 0.3333, 0.2505], ["O", 0.6767, 0.3349, 0.9624], ["O", 0.3533, 0.3255, 0.6665], ["Ga", 0.9947, 0.059, 0.6899], ["N", 0.6743, 0.0212, 0.734], ["O", 0.857, 0.3327, 0.7708], ["O", 0.6761, 0.5108, 0.665], ["Ga", 0.9617, 0.5092, 0.7198], ["Ga", 0.2089, 0.243, 0.6409], ["Ga", 0.6901, 0.3136, 0.7862], ["O", 0.5106, 0.9764, 0.9622], ["O", 0.8934, 0.3063, 0.8676], ["O", 0.1169, 0.5087, 0.6673], ["O", 0.6854, 0.8154, 0.6241], ["Ga", 0.4859, 0.732, 0.7929], ["Lu", 0.3369, 0.3399, 0.9378], ["O", 0.9788, 0.4937, 0.9627], ["Lu", 0.6599, 0.158, 0.6448], ["Ga", 0.3873, 0.5259, 0.8742], ["O", 0.5103, 0.4966, 0.9633], ["Ga", 0.8037, 0.3725, 0.8442], ["N", 0.3287, 0.7835, 0.9066], ["N", 0.9967, 0.6339, 0.904], ["Ga", 0.5309, 0.0113, 0.7602], ["O", 0.2933, 0.1771, 0.7643], ["N", 0.1725, 0.833, 0.9589], ["Ga", 0.2165, 0.1186, 0.8877], ["N", 0.6648, 0.2454, 0.8215], ["O", 0.6985, 0.5642, 0.9183], ["Ga", 0.0225, 0.8614, 0.6367], ["O", 0.2699, 0.8846, 0.6823], ["Ga", 0.4833, 0.3027, 0.7542], ["O", 0.7183, 0.4299, 0.8712], ["O", 0.5256, 0.503, 0.6215], ["Lu", 0.3492, 0.8356, 0.6461], ["Lu", 0.0974, 0.1588, 0.7837], ["O", 0.2954, 0.4611, 0.7144], ["Ga", 0.6575, 0.6153, 0.7782], ["O", 0.0069, 0.505, 0.6177], ["Ga", 0.5779, 0.6227, 0.9341], ["N", 0.8366, 0.1508, 0.9614], ["Ga", 0.1751, 0.007, 0.9448], ["N", 0.5031, 0.4189, 0.7223], ["Ga", 0.8636, 0.8344, 0.9455], ["O", 0.6489, 0.3253, 0.6217], ["Ga", 0.2786, 0.8247, 0.7948], ["O", 0.2928, 0.666, 0.7966], ["Ga", 0.4272, 0.0606, 0.6897], ["N", 0.8642, 0.6877, 0.6255], ["O", 0.4772, 0.3061, 0.909], ["Ga", 0.0063, 0.7114, 0.8333], ["Ga", 0.1629, 0.5044, 0.6319], ["O", 0.1802, 0.3588, 0.6177], ["O", 0.0934, 0.7885, 0.7965], ["N", 0.7795, 0.3101, 0.9145], ["O", 0.3314, 0.199, 0.6217], ["O", 0.9048, 0.0037, 0.7703], ["Ga", 0.4826, 0.5998, 0.7244], ["O", 0.3334, 0.9091, 0.7585], ["Lu", 0.0581, 0.4517, 0.7923], ["Ga", 0.1314, 0.2238, 0.8434], ["Ga", 0.9609, 0.4401, 0.8975], ["O", 0.1484, 0.3583, 0.767], ["Ga", 0.8832, 0.9605, 0.8849], ["O", 0.1551, 0.3166, 0.9616], ["O", 0.7109, 0.8503, 0.869], ["N", 0.4136, 0.5506, 0.9138], ["Ga", 0.8317, 0.3141, 0.9513], ["O", 0.0574, 0.2804, 0.8164], ["Ga", 0.7507, 0.1498, 0.8905], ["Ga", 0.8352, 0.6404, 0.8896], ["Ga", 0.002, 0.7286, 0.7623], ["O", 0.6811, 0.8138, 0.9552], ["Ga", 0.6666, 0.696, 0.8473], ["Ga", 0.7719, 0.2361, 0.7363], ["Ga", 0.8282, 0.9894, 0.6395], ["O", 0.1734, 0.8457, 0.6235], ["O", 0.0512, 0.0623, 0.8666], ["N", 0.8112, 0.9898, 0.6781], ["Ga", 0.5224, 0.344, 0.8702], ["O", 0.2084, 0.9691, 0.9083], ["O", 0.9987, 0.0075, 0.6218], ["Ga", 0.6847, 0.6487, 0.6377], ["O", 0.1871, 0.119, 0.8196], ["Ga", 0.0107, 0.6607, 0.9445], ["Ga", 0.3231, 0.3029, 0.7047], ["Ga", 0.0074, 0.1626, 0.941], ["Ga", 0.1251, 0.3472, 0.7304], ["Ga", 0.2766, 0.5984, 0.9224], ["O", 0.8848, 0.8247, 0.9079], ["N", 0.5819, 0.1995, 0.7551], ["O", 0.7668, 0.3966, 0.717], ["O", 0.5962, 0.4255, 0.7824], ["Ga", 0.3435, 0.8477, 0.9443], ["O", 0.9532, 0.5257, 0.8254], ["Lu", 0.8937, 0.5254, 0.6522], ["N", 0.5654, 0.7011, 0.7587], ["O", 0.5381, 0.9877, 0.6763], ["O", 0.0442, 0.9268, 0.6741], ["N", 0.0056, 0.0004, 0.96], ["Ga", 0.2622, 0.0209, 0.7456], ["O", 0.5375, 0.7304, 0.6967], ["O", 0.8858, 0.1001, 0.9076], ["Ga", 0.7229, 0.9257, 0.7635], ["O", 0.0572, 0.2078, 0.6631], ["O", 0.1285, 0.1803, 0.7155], ["Ga", 0.2644, 0.0209, 0.8362], ["O", 0.8441, 0.7006, 0.8521], ["O", 0.2565, 0.3404, 0.8689], ["O", 0.3209, 0.6649, 0.6206], ["N", 0.1594, 0.8418, 0.8531], ["O", 0.5411, 0.2369, 0.6727], ["O", 0.803, 0.1199, 0.62], ["O", 0.0895, 0.8737, 0.7345], ["O", 0.6152, 0.6869, 0.811], ["O", 0.8665, 0.6832, 0.9622], ["Ga", 0.63, 0.4067, 0.6982], ["O", 0.3272, 0.1603, 0.9622], ["Ga", 0.1787, 0.8021, 0.8898], ["Ga", 0.5091, 0.8539, 0.8812], ["O", 0.3427, 0.1209, 0.7133], ["O", 0.4373, 0.6974, 0.8588], ["Ga", 0.6444, 0.9203, 0.6993], ["O", 0.5372, 0.5133, 0.8596], ["N", 0.964, 0.3345, 0.7159], ["O", 0.6182, 0.9791, 0.9106], ["O", 0.162, 0.168, 0.9196], ["O", 0.4866, 0.9952, 0.6206], ["O", 0.3868, 0.9854, 0.8154], ["Ga", 0.6749, 0.9912, 0.9458], ["Ga", 0.5043, 0.3406, 0.6424], ["N", 0.5869, 0.9369, 0.7917], ["O", 0.1124, 0.4455, 0.9131], ["O", 0.3254, 0.6767, 0.9598], ["O", 0.3675, 0.1631, 0.8631], ["Ga", 0.0975, 0.827, 0.6978], ["O", 0.9823, 0.6395, 0.6918], ["O", 0.8261, 0.6803, 0.7637], ["Ga", 0.9908, 0.3243, 0.6773], ["Ga", 0.6509, 0.373, 0.9243], ["Ga", 0.5839, 0.0517, 0.8234], ["O", 0.0508, 0.5984, 0.7517], ["O", 0.8351, 0.3197, 0.6634], ["O", 0.6035, 0.0292, 0.8617]]}, "structure_after_r2scan": {"lattice_angstrom": [[9.567, 5.524, 0.0], [-9.567, 5.524, 0.0], [0.0, 0.0, 48.107]], "sites_fractional": [["Ga", 0.9977, 0.5026, 0.5806], ["Ga", 0.1698, 0.8367, 0.5844], ["Ga", 0.9997, 0.0037, 0.5822], ["Ga", 0.1679, 0.3381, 0.5799], ["Ga", 0.3357, 0.6707, 0.5822], ["Ga", 0.3327, 0.1708, 0.5838], ["Ga", 0.5023, 0.502, 0.5829], ["Ga", 0.6683, 0.8323, 0.5847], ["Ga", 0.4998, 0.0028, 0.5832], ["Ga", 0.6639, 0.3359, 0.5835], ["Ga", 0.8404, 0.6724, 0.5855], ["Ga", 0.8311, 0.1644, 0.5828], ["N", 0.1689, 0.6716, 0.5693], ["N", 0.3331, 0.0041, 0.5704], ["N", 0.1661, 0.169, 0.5695], ["N", 0.338, 0.5055, 0.5692], ["N", 0.5043, 0.8365, 0.5706], ["N", 0.4982, 0.3345, 0.5695], ["N", 0.6711, 0.669, 0.5706], ["N", 0.8317, 0.9982, 0.5696], ["N", 0.6668, 0.17, 0.5701], ["N", 0.8302, 0.503, 0.57], ["N", 0.0043, 0.8379, 0.5704], ["N", 0.9969, 0.3326, 0.5692], ["Ga", 0.1674, 0.6682, 0.529], ["Ga", 0.3329, 0.0004, 0.5297], ["Ga", 0.1669, 0.1663, 0.529], ["Ga", 0.335, 0.5015, 0.5288], ["Ga", 0.5013, 0.834, 0.5296], ["Ga", 0.4998, 0.3333, 0.5293], ["Ga", 0.6679, 0.6673, 0.5299], ["Ga", 0.8327, 0.9992, 0.5292], ["Ga", 0.6666, 0.1673, 0.5295], ["Ga", 0.832, 0.5006, 0.5294], ["Ga", 0.0005, 0.8332, 0.5297], ["Ga", 0.9988, 0.3327, 0.5288], ["N", 0.0, 0.5, 0.5159], ["N", 0.1667, 0.8333, 0.5159], ["N", 0.0, 0.0, 0.5159], ["N", 0.1667, 0.3333, 0.5159], ["N", 0.3333, 0.6667, 0.5159], ["N", 0.3333, 0.1667, 0.5159], ["N", 0.5, 0.5, 0.5159], ["N", 0.6667, 0.8333, 0.5159], ["N", 0.5, 0.0, 0.5159], ["N", 0.6667, 0.3333, 0.5159], ["N", 0.8333, 0.6667, 0.5159], ["N", 0.8333, 0.1667, 0.5159], ["Ga", 0.0, 0.5, 0.4753], ["Ga", 0.1667, 0.8333, 0.4753], ["Ga", 0.0, 0.0, 0.4753], ["Ga", 0.1667, 0.3333, 0.4753], ["Ga", 0.3333, 0.6667, 0.4753], ["Ga", 0.3333, 0.1667, 0.4753], ["Ga", 0.5, 0.5, 0.4753], ["Ga", 0.6667, 0.8333, 0.4753], ["Ga", 0.5, 0.0, 0.4753], ["Ga", 0.6667, 0.3333, 0.4753], ["Ga", 0.8333, 0.6667, 0.4753], ["Ga", 0.8333, 0.1667, 0.4753], ["N", 0.1667, 0.6667, 0.4619], ["N", 0.3333, 1.0, 0.4619], ["N", 0.1667, 0.1667, 0.4619], ["N", 0.3333, 0.5, 0.4619], ["N", 0.5, 0.8333, 0.4619], ["N", 0.5, 0.3333, 0.4619], ["N", 0.6667, 0.6667, 0.4619], ["N", 0.8333, 1.0, 0.4619], ["N", 0.6667, 0.1667, 0.4619], ["N", 0.8333, 0.5, 0.4619], ["N", 0.0, 0.8333, 0.4619], ["N", 1.0, 0.3333, 0.4619], ["Ga", 0.1667, 0.6667, 0.4213], ["Ga", 0.3333, 1.0, 0.4213], ["Ga", 0.1667, 0.1667, 0.4213], ["Ga", 0.3333, 0.5, 0.4213], ["Ga", 0.5, 0.8333, 0.4213], ["Ga", 0.5, 0.3333, 0.4213], ["Ga", 0.6667, 0.6667, 0.4213], ["Ga", 0.8333, 1.0, 0.4213], ["Ga", 0.6667, 0.1667, 0.4213], ["Ga", 0.8333, 0.5, 0.4213], ["Ga", 0.0, 0.8333, 0.4213], ["Ga", 1.0, 0.3333, 0.4213], ["N", 0.0, 0.5, 0.408], ["N", 0.1667, 0.8333, 0.408], ["N", 0.0, 0.0, 0.408], ["N", 0.1667, 0.3333, 0.408], ["N", 0.3333, 0.6667, 0.408], ["N", 0.3333, 0.1667, 0.408], ["N", 0.5, 0.5, 0.408], ["N", 0.6667, 0.8333, 0.408], ["N", 0.5, 0.0, 0.408], ["N", 0.6667, 0.3333, 0.408], ["N", 0.8333, 0.6667, 0.408], ["N", 0.8333, 0.1667, 0.408], ["Ga", 0.0, 0.5, 0.3673], ["Ga", 0.1667, 0.8333, 0.3673], ["Ga", 0.0, 0.0, 0.3673], ["Ga", 0.1667, 0.3333, 0.3673], ["Ga", 0.3333, 0.6667, 0.3673], ["Ga", 0.3333, 0.1667, 0.3673], ["Ga", 0.5, 0.5, 0.3673], ["Ga", 0.6667, 0.8333, 0.3673], ["Ga", 0.5, 0.0, 0.3673], ["Ga", 0.6667, 0.3333, 0.3673], ["Ga", 0.8333, 0.6667, 0.3673], ["Ga", 0.8333, 0.1667, 0.3673], ["N", 0.1667, 0.6667, 0.354], ["N", 0.3333, 1.0, 0.354], ["N", 0.1667, 0.1667, 0.354], ["N", 0.3333, 0.5, 0.354], ["N", 0.5, 0.8333, 0.354], ["N", 0.5, 0.3333, 0.354], ["N", 0.6667, 0.6667, 0.354], ["N", 0.8333, 1.0, 0.354], ["N", 0.6667, 0.1667, 0.354], ["N", 0.8333, 0.5, 0.354], ["N", 0.0, 0.8333, 0.354], ["N", 1.0, 0.3333, 0.354], ["H", 0.3333, 1.0, 0.3328], ["H", 0.1667, 0.1667, 0.3328], ["H", 0.3333, 0.5, 0.3328], ["H", 0.5, 0.8333, 0.3328], ["H", 0.6667, 0.6667, 0.3328], ["H", 0.6667, 0.1667, 0.3328], ["H", 0.8333, 0.5, 0.3328], ["H", 0.0, 0.8333, 0.3328], ["H", 1.0, 0.3333, 0.3328], ["Ga", 0.9989, 0.4986, 0.0014], ["Ga", 0.1672, 0.8315, 0.9989], ["Ga", 0.0017, 0.9991, 0.9996], ["Ga", 0.1632, 0.3289, 0.9995], ["Ga", 0.3293, 0.6618, 0.9979], ["Ga", 0.3316, 0.1638, 0.0], ["Ga", 0.4998, 0.4979, 0.0008], ["Ga", 0.6658, 0.8265, 0.0002], ["Ga", 0.5011, 0.9979, 0.0006], ["Ga", 0.6624, 0.3328, 0.0008], ["Ga", 0.8384, 0.6656, 0.0009], ["Ga", 0.8334, 0.1611, 0.0011], ["N", 0.1666, 0.665, 0.0132], ["N", 0.3344, 0.9973, 0.0131], ["N", 0.1655, 0.1646, 0.0139], ["N", 0.3312, 0.4982, 0.0126], ["N", 0.4997, 0.8272, 0.0125], ["N", 0.4968, 0.3306, 0.0138], ["N", 0.6693, 0.6645, 0.013], ["N", 0.8308, 0.9927, 0.0134], ["N", 0.6663, 0.1653, 0.0134], ["N", 0.8314, 0.498, 0.0142], ["N", 0.0032, 0.8336, 0.0138], ["N", 0.9984, 0.3312, 0.0137], ["Ga", 0.1671, 0.6671, 0.0536], ["Ga", 0.3331, 0.9996, 0.0536], ["Ga", 0.1665, 0.1665, 0.0539], ["Ga", 0.3324, 0.4999, 0.0533], ["Ga", 0.4997, 0.832, 0.0536], ["Ga", 0.4993, 0.3325, 0.0541], ["Ga", 0.6674, 0.6667, 0.054], ["Ga", 0.8333, 0.9988, 0.054], ["Ga", 0.6666, 0.1666, 0.0539], ["Ga", 0.8331, 0.4999, 0.0543], ["Ga", 0.0011, 0.834, 0.0539], ["Ga", 0.0003, 0.3333, 0.054], ["N", 0.0, 0.5, 0.0673], ["N", 0.1667, 0.8333, 0.0673], ["N", 0.0, 0.0, 0.0673], ["N", 0.1667, 0.3333, 0.0673], ["N", 0.3333, 0.6667, 0.0673], ["N", 0.3333, 0.1667, 0.0673], ["N", 0.5, 0.5, 0.0673], ["N", 0.6667, 0.8333, 0.0673], ["N", 0.5, 0.0, 0.0673], ["N", 0.6667, 0.3333, 0.0673], ["N", 0.8333, 0.6667, 0.0673], ["N", 0.8333, 0.1667, 0.0673], ["Ga", 0.0, 0.5, 0.108], ["Ga", 0.1667, 0.8333, 0.108], ["Ga", 0.0, 0.0, 0.108], ["Ga", 0.1667, 0.3333, 0.108], ["Ga", 0.3333, 0.6667, 0.108], ["Ga", 0.3333, 0.1667, 0.108], ["Ga", 0.5, 0.5, 0.108], ["Ga", 0.6667, 0.8333, 0.108], ["Ga", 0.5, 0.0, 0.108], ["Ga", 0.6667, 0.3333, 0.108], ["Ga", 0.8333, 0.6667, 0.108], ["Ga", 0.8333, 0.1667, 0.108], ["N", 0.1667, 0.6667, 0.1213], ["N", 0.3333, 1.0, 0.1213], ["N", 0.1667, 0.1667, 0.1213], ["N", 0.3333, 0.5, 0.1213], ["N", 0.5, 0.8333, 0.1213], ["N", 0.5, 0.3333, 0.1213], ["N", 0.6667, 0.6667, 0.1213], ["N", 0.8333, 1.0, 0.1213], ["N", 0.6667, 0.1667, 0.1213], ["N", 0.8333, 0.5, 0.1213], ["N", 0.0, 0.8333, 0.1213], ["N", 1.0, 0.3333, 0.1213], ["Ga", 0.1667, 0.6667, 0.162], ["Ga", 0.3333, 1.0, 0.162], ["Ga", 0.1667, 0.1667, 0.162], ["Ga", 0.3333, 0.5, 0.162], ["Ga", 0.5, 0.8333, 0.162], ["Ga", 0.5, 0.3333, 0.162], ["Ga", 0.6667, 0.6667, 0.162], ["Ga", 0.8333, 1.0, 0.162], ["Ga", 0.6667, 0.1667, 0.162], ["Ga", 0.8333, 0.5, 0.162], ["Ga", 0.0, 0.8333, 0.162], ["Ga", 1.0, 0.3333, 0.162], ["N", 0.0, 0.5, 0.1753], ["N", 0.1667, 0.8333, 0.1753], ["N", 0.0, 0.0, 0.1753], ["N", 0.1667, 0.3333, 0.1753], ["N", 0.3333, 0.6667, 0.1753], ["N", 0.3333, 0.1667, 0.1753], ["N", 0.5, 0.5, 0.1753], ["N", 0.6667, 0.8333, 0.1753], ["N", 0.5, 0.0, 0.1753], ["N", 0.6667, 0.3333, 0.1753], ["N", 0.8333, 0.6667, 0.1753], ["N", 0.8333, 0.1667, 0.1753], ["Ga", 0.0, 0.5, 0.2159], ["Ga", 0.1667, 0.8333, 0.2159], ["Ga", 0.0, 0.0, 0.2159], ["Ga", 0.1667, 0.3333, 0.2159], ["Ga", 0.3333, 0.6667, 0.2159], ["Ga", 0.3333, 0.1667, 0.2159], ["Ga", 0.5, 0.5, 0.2159], ["Ga", 0.6667, 0.8333, 0.2159], ["Ga", 0.5, 0.0, 0.2159], ["Ga", 0.6667, 0.3333, 0.2159], ["Ga", 0.8333, 0.6667, 0.2159], ["Ga", 0.8333, 0.1667, 0.2159], ["N", 0.1667, 0.6667, 0.2293], ["N", 0.3333, 1.0, 0.2293], ["N", 0.1667, 0.1667, 0.2293], ["N", 0.3333, 0.5, 0.2293], ["N", 0.5, 0.8333, 0.2293], ["N", 0.5, 0.3333, 0.2293], ["N", 0.6667, 0.6667, 0.2293], ["N", 0.8333, 1.0, 0.2293], ["N", 0.6667, 0.1667, 0.2293], ["N", 0.8333, 0.5, 0.2293], ["N", 0.0, 0.8333, 0.2293], ["N", 1.0, 0.3333, 0.2293], ["H", 0.3333, 1.0, 0.2505], ["H", 0.1667, 0.1667, 0.2505], ["H", 0.3333, 0.5, 0.2505], ["H", 0.5, 0.8333, 0.2505], ["H", 0.6667, 0.6667, 0.2505], ["H", 0.6667, 0.1667, 0.2505], ["H", 0.8333, 0.5, 0.2505], ["H", 0.0, 0.8333, 0.2505], ["H", 1.0, 0.3333, 0.2505], ["O", 0.6749, 0.3356, 0.9627], ["O", 0.3512, 0.3322, 0.6668], ["Ga", 0.9926, 0.0661, 0.6904], ["N", 0.6685, 0.0301, 0.7342], ["O", 0.8516, 0.3433, 0.7715], ["O", 0.6724, 0.516, 0.6654], ["Ga", 0.957, 0.5163, 0.7202], ["Ga", 0.2075, 0.2487, 0.6415], ["Ga", 0.6837, 0.3224, 0.7869], ["O", 0.5087, 0.976, 0.9622], ["O", 0.8872, 0.3079, 0.8675], ["O", 0.1187, 0.5148, 0.6678], ["O", 0.6853, 0.8194, 0.6242], ["Ga", 0.4776, 0.7401, 0.793], ["Lu", 0.3337, 0.3398, 0.9369], ["O", 0.9759, 0.496, 0.9628], ["Lu", 0.6572, 0.1613, 0.6457], ["Ga", 0.3786, 0.526, 0.8739], ["O", 0.5046, 0.4971, 0.9631], ["Ga", 0.8002, 0.3785, 0.8444], ["N", 0.3226, 0.7828, 0.9063], ["N", 0.9907, 0.6346, 0.9035], ["Ga", 0.5243, 0.02, 0.7604], ["O", 0.2875, 0.1861, 0.7645], ["N", 0.1706, 0.8335, 0.9587], ["Ga", 0.2005, 0.112, 0.887], ["N", 0.6562, 0.2537, 0.8224], ["O", 0.6941, 0.5668, 0.9188], ["Ga", 0.0205, 0.865, 0.6372], ["O", 0.2655, 0.8898, 0.6827], ["Ga", 0.4783, 0.3112, 0.7548], ["O", 0.7156, 0.4364, 0.8717], ["O", 0.5264, 0.507, 0.6214], ["Lu", 0.3477, 0.8382, 0.6472], ["Lu", 0.0913, 0.1689, 0.7836], ["O", 0.2914, 0.4708, 0.7142], ["Ga", 0.6499, 0.6242, 0.7784], ["O", 0.0061, 0.5103, 0.6181], ["Ga", 0.5722, 0.6236, 0.9338], ["N", 0.8346, 0.1531, 0.9615], ["Ga", 0.1711, 0.0061, 0.9447], ["N", 0.4979, 0.4269, 0.7228], ["Ga", 0.8602, 0.834, 0.9452], ["O", 0.6461, 0.3276, 0.6219], ["Ga", 0.2709, 0.8343, 0.7946], ["O", 0.2841, 0.675, 0.7966], ["Ga", 0.4218, 0.0665, 0.6901], ["N", 0.8623, 0.6918, 0.6256], ["O", 0.4754, 0.3064, 0.9092], ["Ga", 0.9987, 0.7201, 0.8333], ["Ga", 0.1615, 0.5087, 0.6325], ["O", 0.1786, 0.3633, 0.6179], ["O", 0.085, 0.7973, 0.7966], ["N", 0.7748, 0.3116, 0.9146], ["O", 0.3293, 0.2044, 0.6218], ["O", 0.8981, 0.0141, 0.7701], ["Ga", 0.4781, 0.6084, 0.7246], ["O", 0.3268, 0.9189, 0.7584], ["Lu", 0.055, 0.4626, 0.7927], ["Ga", 0.1181, 0.2281, 0.8436], ["Ga", 0.9552, 0.4411, 0.8974], ["O", 0.1466, 0.3709, 0.7672], ["Ga", 0.8709, 0.9589, 0.8852], ["O", 0.1528, 0.3152, 0.9617], ["O", 0.6956, 0.8467, 0.8707], ["N", 0.4077, 0.551, 0.9136], ["Ga", 0.8305, 0.3163, 0.9511], ["O", 0.0482, 0.288, 0.8163], ["Ga", 0.7419, 0.1516, 0.8902], ["Ga", 0.8275, 0.6391, 0.8891], ["Ga", 0.9934, 0.7372, 0.7624], ["O", 0.6783, 0.8154, 0.9557], ["Ga", 0.6541, 0.6958, 0.8476], ["Ga", 0.7669, 0.245, 0.7371], ["Ga", 0.8274, 0.994, 0.6401], ["O", 0.1719, 0.8492, 0.6239], ["O", 0.0364, 0.0643, 0.8665], ["N", 0.8086, 0.9964, 0.6786], ["Ga", 0.5176, 0.3446, 0.8704], ["O", 0.1985, 0.9676, 0.9081], ["O", 0.997, 0.0106, 0.6218], ["Ga", 0.683, 0.6532, 0.6383], ["O", 0.1765, 0.1251, 0.8198], ["Ga", 0.0086, 0.6621, 0.9439], ["Ga", 0.3191, 0.3121, 0.705], ["Ga", 0.0038, 0.1632, 0.9408], ["Ga", 0.1226, 0.3579, 0.7307], ["Ga", 0.2699, 0.5977, 0.9221], ["O", 0.8781, 0.8253, 0.9077], ["N", 0.5776, 0.2089, 0.7555], ["O", 0.7628, 0.4044, 0.7169], ["O", 0.5908, 0.4349, 0.7829], ["Ga", 0.3418, 0.8489, 0.9437], ["O", 0.9481, 0.5338, 0.826], ["Lu", 0.8885, 0.5288, 0.6527], ["N", 0.5586, 0.7107, 0.7589], ["O", 0.5336, 0.9938, 0.6768], ["O", 0.0403, 0.9322, 0.6742], ["N", 0.0022, 0.0002, 0.9599], ["Ga", 0.2553, 0.0301, 0.7455], ["O", 0.5352, 0.7385, 0.6967], ["O", 0.8746, 0.0972, 0.9084], ["Ga", 0.7152, 0.9331, 0.7638], ["O", 0.0551, 0.2132, 0.6633], ["O", 0.1242, 0.1889, 0.716], ["Ga", 0.2566, 0.0285, 0.8359], ["O", 0.8346, 0.7058, 0.8521], ["O", 0.241, 0.3457, 0.8688], ["O", 0.3194, 0.669, 0.6208], ["N", 0.1527, 0.8492, 0.8531], ["O", 0.5382, 0.2424, 0.673], ["O", 0.7992, 0.1216, 0.6202], ["O", 0.0825, 0.882, 0.7344], ["O", 0.6048, 0.6921, 0.8113], ["O", 0.8658, 0.6852, 0.9623], ["Ga", 0.6241, 0.413, 0.699], ["O", 0.3225, 0.1599, 0.9621], ["Ga", 0.1729, 0.803, 0.8893], ["Ga", 0.506, 0.8547, 0.8807], ["O", 0.3364, 0.1277, 0.7131], ["O", 0.4296, 0.6972, 0.8583], ["Ga", 0.6418, 0.9283, 0.6999], ["O", 0.5286, 0.5119, 0.8598], ["N", 0.9601, 0.3425, 0.7164], ["O", 0.6081, 0.9819, 0.9106], ["O", 0.1561, 0.1697, 0.9191], ["O", 0.4854, 0.9963, 0.6209], ["O", 0.3795, 0.9946, 0.8153], ["Ga", 0.6743, 0.9954, 0.9451], ["Ga", 0.5024, 0.3456, 0.643], ["N", 0.5794, 0.945, 0.7918], ["O", 0.1025, 0.4448, 0.9145], ["O", 0.3229, 0.6778, 0.9596], ["O", 0.3572, 0.1673, 0.8635], ["Ga", 0.093, 0.8325, 0.6982], ["O", 0.9797, 0.6454, 0.6914], ["O", 0.818, 0.6907, 0.7633], ["Ga", 0.9901, 0.3313, 0.6781], ["Ga", 0.6486, 0.3762, 0.9247], ["Ga", 0.5759, 0.0595, 0.8234], ["O", 0.0442, 0.6081, 0.7519], ["O", 0.8356, 0.3239, 0.6629], ["O", 0.5979, 0.0315, 0.8613]]}, "definitions": "The barrier for holes is the channel's valence edge less the insulator's, and that for electrons is the insulator's conduction edge less the channel's. By our own rule, the glass's valence edge passes over one filled level for every 20 anions, which in oxides usually puts it 0.2 to 0.7 eV under the highest, and with nitrogen can put it further. Its conduction edge passes over up to as many empty levels that are spread over fewer than ten atoms.", "run_times": ["r²SCAN and HSE06 on the channel's crystal (4 atoms): 11 s on 16 vCPUs (Intel Xeon).", "melt, quench and vibrations of the glass with PET-MAD, 6 runs (123 atoms): 1,770 to 2,508 s each on 4 vCPUs (AMD EPYC).", "r²SCAN relaxation of the glass in the DFT code, 6 runs (123 atoms): 334 to 1,331 s each on 16 vCPUs (Intel Xeon).", "levels of the glass in the DFT code, once with HSE06 and twice with dielectric-dependent PBE0, 6 runs (123 atoms): 601 to 1,377 s each on 16 vCPUs (Intel Xeon).", "melt and quench of the insulator on the channel with PET-MAD, 10 runs (311 atoms): 1,170 to 2,218 s each on 16 vCPUs (AMD EPYC).", "r²SCAN relaxation of the stack in the DFT code, 10 runs (401 atoms): 516 to 1,323 s each on 16 vCPUs (Intel Xeon)."]}